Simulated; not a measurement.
{"material": "KZrS2", "space_group": "R-3m (166)", "method": "Plane-wave PAW DFT in our DFT code, on a perfect, fully ordered crystal, which may really be disordered, or stable only at another pressure or temperature. The main method, r²SCAN, relaxed it at 0 K within its space group, and searched its primitive cell for a lower electronic or magnetic state. Its Fermi surface is in r²SCAN, PBEsol, LAK (the meta-GGA of Lebeda, Aschebrock and Kümmel), HSE06 and r²SCAN with spin–orbit coupling, all from that structure and any moments, with no further search. Spin–orbit coupling is left out unless it's named. The interpolated bands were cut into sheets at a row of energies, for a thermal mean at 295 K, and Chambers's formula was summed over the electrons' semiclassical orbits on them, without magnetic breakdown. Except in any section on phonons, the scattering isn't calculated. Every state is assumed to have either the same mean free path λ or the same relaxation time, whose size then cancels from the weak-field Hall coefficient. The Hall tensors for assumed scattering in r²SCAN, PBEsol, LAK, HSE06 and r²SCAN with spin–orbit coupling, at 295 and 0 K, and any bands' parts of them, come instead from further runs, in which our own code summed the weak-field limit of Chambers's formula over the sheets' triangles, with no orbits. Those sheets were cut at the usual accuracy.", "definitions": "The Hall tensor R is that of E = (R B) × J, and is negative for electrons. Its mean is a third of its trace. The Hall density is 1/|eR|, from that mean, and counts the carriers only for a single round pocket. ρλ is the resistivity times an equal path, and its mean is that of the mean conductivity. The Hall mobility is the size of the mean R over the mean resistivity, so in an anisotropic metal it mixes directions. It's left out where the anisotropy is extreme, or puts it above the mobility for every choice of axes. The ballistic conductance is per area of the named plane. x lies along a, y in the plane of a and b, and z at right angles to both.", "tests": "Our tests, as shares of a Hall tensor's largest component (or of 0.5e-10 m³/C, if that is more), for assumed scattering: in the main method, finer meshes and sheets moved about 4,000 metals' tensors at 0 K by a median 0.3%, about one in 100 by over 10%, and the worst by 56%. Our own sum over the triangles stands in for the orbits where the usual sheets failed, where ρλ differs over tenfold between directions, or where the tensors at 0 and 295 K lie very far apart. In PBEsol, VASP with BoltzTraP2 repeated 131 cells of up to 8 atoms within a median 2.5% for equal paths and 5% for equal times, though a tenth were over about 20% off, and the worst 73%. The finer settings moved the mean transverse magnetoresistance at 100 T nm by a median 0.3% of itself and up to 20%, where it's over 0.001%. HSE06's k-mesh is twice as coarse as the others', and neither it nor the phonons' meshes were tested.", "lab_check": "Our Hall coefficients missed their lab check, which was fixed beforehand for equal paths. In 15 nonmagnetic compounds at room temperature, two of them silicides and none an aluminide, the main method's differed from the measured ones by a median 59%, with one sign wrong, and 5 of 14 elements' signs were wrong too. For equal times the compounds' differed by 57%, with no sign wrong. With the phonons' own scattering they differed by 39%, with no sign wrong, in the 14 that gave a value. Most of the measurements are of films or were read off figures, and three doubtful ones were left out. Other studies of three of our worst misses, which we looked for only afterwards, differ from those used by up to tenfold and lie nearer to ours, so these figures may overstate our errors up to twofold.", "doubts": ["Some of these results are doubtful; see the notes after them."], "with_the_phonons'_scattering": {"method": "The linearised Boltzmann equation was solved at 295 K, at each functional's own 0 K lattice and without spin–orbit coupling, with harmonic phonons and their couplings from density-functional perturbation theory. It leaves out thermal expansion, anharmonicity, defects and all other scattering. The mean free path is ρλ over the resistivity, averaged over three axes.", "no_result": {"r²SCAN": "Its harmonic phonons have imaginary modes, of up to 11i meV, beside which the scattering has no converged value.", "PBEsol": "Its harmonic phonons have imaginary modes, of up to 9.4i meV, beside which the scattering has no converged value.", "RPBE": "Its harmonic phonons have imaginary modes, of up to 11i meV, beside which the scattering has no converged value."}}, "Hall_coefficient_at_295_K_for_assumed_scattering_1e-10_m3_C": {"r²SCAN": {"equal_mean_free_paths": {"field along a": -3.11, "field along c": -4.31, "mean": -3.51}, "equal_relaxation_times": {"field along a": -4.19, "field along c": -2.94, "mean": -3.77}}, "PBEsol": {"equal_mean_free_paths": {"field along a": -2.96, "field along c": -4.28, "mean": -3.4}, "equal_relaxation_times": {"field along a": -3.88, "field along c": -2.92, "mean": -3.56}}, "LAK": {"equal_mean_free_paths": {"field along a": -3.28, "field along c": -4.33, "mean": -3.63}, "equal_relaxation_times": {"field along a": -4.41, "field along c": -2.97, "mean": -3.93}}, "HSE06": {"equal_mean_free_paths": {"field along a": -2.95, "field along c": -4.47, "mean": -3.46}, "equal_relaxation_times": {"field along a": -4.08, "field along c": -3.22, "mean": -3.79}}, "r²SCAN with spin–orbit coupling": {"equal_mean_free_paths": {"field along a": -3.11, "field along c": -4.31, "mean": -3.51}, "equal_relaxation_times": {"field along a": -4.18, "field along c": -2.94, "mean": -3.77}}}, "its_mean_for_equal_paths": {"sign": "All 5 methods with a value have it negative, though they share that assumption.", "range_across_methods_1e-10_m3_C": 0.23, "as_percent_of_their_mean_size": 6.6}, "from_that_mean": {"r²SCAN": {"sign": "as of electrons", "Hall_density_1e22_per_cm3": 1.78, "Hall_density_per_atom": 0.4, "Hall_mobility_for_each_nm_of_path_cm2_V_s": 1.76}, "PBEsol": {"sign": "as of electrons", "Hall_density_1e22_per_cm3": 1.83, "Hall_density_per_atom": 0.413, "Hall_mobility_for_each_nm_of_path_cm2_V_s": 1.71}, "LAK": {"sign": "as of electrons", "Hall_density_1e22_per_cm3": 1.72, "Hall_density_per_atom": 0.387, "Hall_mobility_for_each_nm_of_path_cm2_V_s": 1.81}, "HSE06": {"sign": "as of electrons", "Hall_density_1e22_per_cm3": 1.81, "Hall_density_per_atom": 0.407}, "r²SCAN with spin–orbit coupling": {"sign": "as of electrons", "Hall_density_1e22_per_cm3": 1.78, "Hall_density_per_atom": 0.4, "Hall_mobility_for_each_nm_of_path_cm2_V_s": 1.76}}, "by_band_in_r²SCAN_for_equal_paths": {"about": "The bands near the Fermi level, upwards in energy, but for those with next to no part. Two that a screw axis sticks together on a face of the zone count as one.", "bands": [{"percent_of_the_conductivity": 100.0, "part_of_the_mean_Hall_coefficient_1e-10_m3_C": -3.51}]}, "magnetoresistance": {"about": "The rise of the resistivity in a field, in % and to no finer than 0.001, for equal paths. It depends only on the field times the path. A mean is over fields and currents along x, y and z. These values have no lab check.", "transverse_mean": {"r²SCAN": {"100 T nm": 0.28, "1000 T nm": 19.0}, "PBEsol": {"100 T nm": 0.28, "1000 T nm": 19.0}, "LAK": {"100 T nm": 0.28, "1000 T nm": 19.0}, "HSE06": {"100 T nm": 0.26, "1000 T nm": 19.0}, "r²SCAN with spin–orbit coupling": {"100 T nm": 0.28, "1000 T nm": 19.0}}, "longitudinal_mean": {"r²SCAN": {"100 T nm": 0.087, "1000 T nm": 6.4}, "PBEsol": {"100 T nm": 0.089, "1000 T nm": 6.6}, "LAK": {"100 T nm": 0.088, "1000 T nm": 6.4}, "HSE06": {"100 T nm": 0.076, "1000 T nm": 6.0}, "r²SCAN with spin–orbit coupling": {"100 T nm": 0.087, "1000 T nm": 6.4}}, "in_r²SCAN_at_100_T_nm": {"field along x": {"current along x": 0.01, "current along y": 0.012, "current along z": 0.65}, "field along y": {"current along x": 0.012, "current along y": 0.01, "current along z": 0.65}, "field along z": {"current along x": 0.17, "current along y": 0.17, "current along z": 0.24}}}, "Fermi_surface": {"r²SCAN": {"rho_lambda_1e-16_ohm_m2": {"along a": 13.7, "along c": 226.0, "mean": 20.0}, "mean_speed_1e5_m_s": 5.41, "ballistic_conductance_1e15_S_m2": {"(0001)": 0.115, "(10-10)": 0.473, "(11-20)": 0.467, "(10-11)": 0.468}}, "PBEsol": {"rho_lambda_1e-16_ohm_m2": {"along a": 13.7, "along c": 204.0, "mean": 19.9}, "mean_speed_1e5_m_s": 5.32, "ballistic_conductance_1e15_S_m2": {"(0001)": 0.121, "(10-10)": 0.475, "(11-20)": 0.47, "(10-11)": 0.47}}, "LAK": {"rho_lambda_1e-16_ohm_m2": {"along a": 13.8, "along c": 210.0, "mean": 20.0}, "mean_speed_1e5_m_s": 5.25, "ballistic_conductance_1e15_S_m2": {"(0001)": 0.118, "(10-10)": 0.472, "(11-20)": 0.466, "(10-11)": 0.466}}, "HSE06": {"rho_lambda_1e-16_ohm_m2": {"along a": 13.9, "along c": 280.0, "mean": 20.4}, "mean_speed_1e5_m_s": 6.42, "ballistic_conductance_1e15_S_m2": {"(0001)": 0.102, "(10-10)": 0.465, "(11-20)": 0.461, "(10-11)": 0.46}}, "r²SCAN with spin–orbit coupling": {"rho_lambda_1e-16_ohm_m2": {"along a": 13.7, "along c": 225.0, "mean": 20.0}, "mean_speed_1e5_m_s": 5.4, "ballistic_conductance_1e15_S_m2": {"(0001)": 0.115, "(10-10)": 0.473, "(11-20)": 0.467, "(10-11)": 0.468}}}, "at_0_K": {"Hall_coefficient_1e-10_m3_C": {"r²SCAN": {"equal_mean_free_paths": {"field along a": -3.09, "field along c": -4.32, "mean": -3.5}, "equal_relaxation_times": {"field along a": -4.17, "field along c": -2.95, "mean": -3.76}}}, "largest_change_of_a_component_with_finer_meshes_and_sheets_in_r²SCAN": {"equal_mean_free_paths": {"1e-10_m3_C": 0.011, "percent_of_the_largest_component": 0.3}, "equal_relaxation_times": {"1e-10_m3_C": 0.013, "percent_of_the_largest_component": 0.3}}}, "copper_calculated_likewise": {"Hall_coefficient_at_295_K_1e-10_m3_C": {"with_the_phonons'_scattering": {"r²SCAN": -0.399, "PBEsol": -0.389, "RPBE": -0.477}, "equal_mean_free_paths": {"r²SCAN": -0.357, "PBEsol": -0.358, "LAK": -0.35, "HSE06": -0.375}, "equal_relaxation_times": {"r²SCAN": -0.452, "PBEsol": -0.453, "LAK": -0.444, "HSE06": -0.472}}, "transverse_magnetoresistance_at_100_T_nm_percent": {"r²SCAN": 0.027, "PBEsol": 0.027, "LAK": 0.027, "HSE06": 0.028}}, "structure_in_r²SCAN": {"conventional_cell": {"lengths_A": [3.7453, 3.7453, 22.236], "angles_deg": [90.0, 90.0, 120.0]}, "primitive_vectors_A": [[1.8727, 1.0812, 7.412], [-1.8727, 1.0812, 7.412], [0.0, -2.1624, 7.412]], "fractional_sites": [["K", 0.0, 0.0, 0.0], ["Zr", 0.5, 0.5, 0.5], ["S", 0.2339, 0.2339, 0.2339], ["S", 0.7661, 0.7661, 0.7661]]}, "notes_on_the_results": {"doubts": ["Its lattice has imaginary harmonic phonons at 295 K in r²SCAN, PBEsol and RPBE, of up to 11i meV. Whether the real crystal keeps this structure wasn't calculated.", "In r²SCAN its ρλ differs 16-fold between directions, so a polycrystal's Hall coefficient can lie far from this mean.", "In HSE06 it conducts so poorly in some direction that the Hall components with the current or the Hall voltage along it, and so their mean, may be numerically unsure."]}, "run_times": ["r²SCAN relaxation of the crystal, with a search for lower electronic states, in our DFT code (4 atoms): 103 s on 32 vCPUs (Intel Xeon).", "r²SCAN Fermi sheets at 295 K, with their orbits in a magnetic field, in our DFT code (4 atoms): 18 s on 16 vCPUs (AMD EPYC).", "r²SCAN Fermi sheets at 0 K, with their orbits in a magnetic field, in our DFT code, 2 runs (4 atoms): 8 to 30 s each on 16 vCPUs (AMD EPYC).", "PBEsol Fermi sheets at 295 K, with their orbits in a magnetic field, in our DFT code (4 atoms): 52 s on 16 vCPUs (Intel Xeon).", "LAK Fermi sheets at 295 K, with their orbits in a magnetic field, in our DFT code (4 atoms): 14 s on 16 vCPUs (AMD EPYC).", "HSE06 Fermi sheets at 295 K, with their orbits in a magnetic field, in our DFT code (4 atoms): 20 s on 16 vCPUs (AMD EPYC).", "r²SCAN with spin–orbit coupling Fermi sheets at 295 K, with their orbits in a magnetic field, in our DFT code (4 atoms): 110 s on 16 vCPUs (Intel Xeon).", "r²SCAN phonons and their Hall coefficient, in our DFT code (4 atoms): 2,651 s on 32 vCPUs (Intel Xeon).", "PBEsol relaxation of the crystal, with a search for lower electronic states, in our DFT code (4 atoms): 193 s on 32 vCPUs (Intel Xeon).", "PBEsol phonons and their Hall coefficient, in our DFT code (4 atoms): 1,249 s on 32 vCPUs (Intel Xeon).", "RPBE relaxation of the crystal, with a search for lower electronic states, in our DFT code (4 atoms): 52 s on 32 vCPUs (AMD EPYC).", "RPBE phonons and their Hall coefficient, in our DFT code (4 atoms): 3,358 s on 32 vCPUs (Intel Xeon).", "r²SCAN Fermi sheets at 295 K, for the sum over their triangles, in our DFT code (4 atoms): 25 s on 16 vCPUs (AMD EPYC).", "PBEsol Fermi sheets at 295 K, for the sum over their triangles, in our DFT code (4 atoms): 37 s on 16 vCPUs (Intel Xeon).", "LAK Fermi sheets at 295 K, for the sum over their triangles, in our DFT code (4 atoms): 36 s on 16 vCPUs (AMD EPYC).", "HSE06 Fermi sheets at 295 K, for the sum over their triangles, in our DFT code (4 atoms): 74 s on 16 vCPUs (AMD EPYC).", "r²SCAN with spin–orbit coupling Fermi sheets at 295 K, for the sum over their triangles, in our DFT code (4 atoms): 144 s on 16 vCPUs (AMD EPYC).", "r²SCAN Fermi sheets at 0 K, for the sum over their triangles, in our DFT code (4 atoms): 83 s on 16 vCPUs (Intel Xeon)."]}